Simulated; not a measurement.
{"formula": "PtRuO4", "space_group": "Cmmm", "property": "electric field gradients and quadrupole couplings", "method": {"name": "r²SCAN", "program": "dft", "known_error": "In our tests on 74 crystals, none a known magnet or with a U, 83 quadrupole couplings lay typically 10% from the measured ones, but small ones can be far off, and in four salts with nearly degenerate d orbitals Fe's Mössbauer splittings were mostly 1.6 to 3 times too large."}, "notes": ["The gradients are for atoms at rest. Vzz is the tensor's principal value of largest size. A coupling is the size of eQVzz/h, for the isotope's tabulated quadrupole moment Q (Stone, IAEA, INDC(NDS)-0833, 2021). A site's number counts its element's sites in the structure's order.", "Spin–orbit coupling is left out, which can move the gradients at and beside Pt. In our tests it moved some heavy elements' by next to nothing, and Bi's in Bi₂Se₃ by over half.", "The gradients are those of the magnetic state, whose order, uneven filling of the orbitals or slight distortion can give a site a gradient or an asymmetry that the structure's symmetry forbids. Where it makes a site's atoms differ, the largest is given. An NQR line leaves out the hyperfine field of that order, which would split it.", "The remaining notes are on the crystal's structure and ground state.", "The ground state's two gaps alone don't show whether spin–orbit coupling has inverted the bands.", "Without a U, r²SCAN can turn an insulating oxide or halide with moments into a metal.", "The magnetic orders were compared without spin–orbit coupling, which is strong on Ru, and can change which is lowest.", "r²SCAN can give a metal moments that are too large, or that the real one lacks, and can choose the wrong order."], "caution": "Some of these results are doubtful; see the notes after them.", "structure": {"cell": {"a": 6.388, "b": 6.422, "c": 3.136}, "sites": [["Pt", "2a", 0, 0, 0], ["Ru", "2c", 0.5, 0, 0.5], ["O", "4g", 0.3114, 0, 0], ["O", "4j", 0, 0.1944, 0.5]], "relaxed_in": "r²SCAN", "starting_structure": "a calculated one from the Open Quantum Materials Database"}, "values": {"sites": {"Pt": {"Vzz_1e21_V_per_m2": null}, "Ru": {"Vzz_1e21_V_per_m2": 14.5, "asymmetry": 0.15, "isotope": "101Ru", "quadrupole_coupling_size_MHz": 161, "highest_NQR_line_MHz": 48.1}, "O1": {"Vzz_1e21_V_per_m2": -8.65, "asymmetry": 0.83, "Vzz_axis": "along b", "isotope": "17O", "quadrupole_coupling_size_MHz": 5.35, "highest_NQR_line_MHz": 1.45}, "O2": {"Vzz_1e21_V_per_m2": -16.1, "asymmetry": 0.13, "Vzz_axis": "along a", "isotope": "17O", "quadrupole_coupling_size_MHz": 9.95, "highest_NQR_line_MHz": 2.97}}}, "ground_state": {"method": "r²SCAN", "program": "dft", "energy_above_hull_meV_per_atom": 7, "magnetic_order": "antiferromagnetic"}, "notes_on_the_results": {"notes": ["In 10²¹ V/m², Vzz comes out as −17.7 (asymmetry 0.79) at Pt. That isn't given as a value, since it's what is left of large parts that cancel, on which our codes have disagreed.", "By Löwdin's projections, O1's p orbital along the axis of Vzz holds 1.75 electrons, and the two across it 1.56 each on average; O2's p orbital along the axis of Vzz holds 1.87 electrons, and the two across it 1.52 each on average. These counts move charge from anions to cations, so they compare only between sites with like neighbours, and to about 0.03 electron. In our tests such counts followed large changes of a gradient, but not always those of about 10%.", "At Ru, a coarser mesh of k-points may change the gradient by up to a quarter, or by 0.04 × 10²¹ V/m² where it is small.", "Where the asymmetry is near 1, Vzz's sign and axis say little.", "The remaining notes are on the crystal's structure and ground state.", "The crystal's relaxation began in space group P2/m with 6 atoms in the primitive cell, and ended within 0.03 Å of the higher symmetry of space group Cmmm.", "The crystal lies 7 meV per atom above another structure of this formula, one from Alexandria in space group I4_1md."]}, "run_times": {"this_property": ["r²SCAN single point with electric field gradients, 2 runs (12 atoms, spin-polarised): 33 s (9×9×9 k-mesh) and 44 s (1,372 k-points) on 16 vCPUs (AMD EPYC).", "r²SCAN single point (12 atoms, 9×9×9 k-mesh, spin-polarised): 31 s on 16 vCPUs (AMD EPYC).", "Together these used 29 vCPU-minutes."]}}